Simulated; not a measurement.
{"material": "amorphous SiO₂/largely crystalline HfO₂ with an oxide layer of 75% Lu and 25% Ti", "family": "dipole layers between amorphous silica and largely crystalline hafnia", "design": {"dopant": "Lu", "codopant": "Ti", "share": 25}, "added_cations_1e14_per_cm2": {"Lu": 5.44, "Ti": 1.81}, "method": "Learned potentials made this structure. NEP89 quenched the two films, and PET-MAD relaxed them, and then, with every mass set to 25 u, melted the middle of the stack at 5000 K, held it at 3200 K for 4.5 ps, cooled it to 1400 K in 9 ps and then to 100 K, and relaxed it. r²SCAN at 500 eV (PAW, Γ point, dipole correction) then relaxed it for up to 12 steps, towards 0.12 eV/Å. Atoms tagged 0 stayed where the potentials put them, and those tagged 2 moved as one body. The undoped stacks' and crystalline oxides' values were calculated beforehand in the DFT code, with the same PAW files. A threshold shift is the vacuum step of a blank, which is the same stack with a layer of HfO₂, less this stack's.", "check_against_measurements": "This method missed its check: for six elements, differences between mean shifts were 0.32 V off, where 0.25 was allowed and predicting no change gives 0.44. That supports a large change's direction, and not its size. The other quantities are unchecked. No measured shift was compared for Lu. Measured with Ti alone, in other stacks: about +0.25 V for 1 nm of its oxide (Maeng et al., Applied Physics Letters 96, 082905, 2010).", "limits": "There is no silicon channel, gate metal or fixed charge, and the layer was put at the interface by hand. The potentials have no explicit long-range electrostatics. PET-MAD's energies favour large dipoles more than r²SCAN's do, so it probably exaggerates differences between layers. The slab's free faces can set its gap. The melt's height is fixed by an assumed volume for each oxide, which the added thickness mostly repeats.", "note": "This is one small glass. Its step scatters from glass to glass by 0.6 to 1.2 V, depending on the layer, so only the mean of many is a prediction. A state's shares are as the DFT code divides it among the atoms, and another division would give other shares.", "zero_of_the_shifts": "The blank only adds HfO₂ to HfO₂, which should shift nothing, yet its vacuum step lies 0.26 ± 0.05 V from that of the stack with no layer, for an unknown cause. So the zero of these shifts is unsure by about that much, and those from the blank were mostly more negative than the measured ones. This layer's mean shift is negative from the blank and positive from the stack with no layer, so the calculation doesn't show which way it moves a threshold.", "threshold_shift_of_all_cells_V": {"mean": -0.221, "standard_error": 0.071, "cells": 128, "mean_from_the_stack_with_no_layer": 0.044}, "r2SCAN": {"vacuum_step_hafnia_less_silica_eV": -1.548, "slab_gap_eV": 3.792, "highest_filled_state_shares": {"O": 0.93, "Si": 0.03, "Hf": 0.0, "Lu": 0.04, "Ti": 0.0}, "lowest_empty_state_shares": {"O": 0.22, "Si": 0.01, "Hf": 0.02, "Lu": 0.02, "Ti": 0.73}, "threshold_shift_V": 0.152, "largest_force_left_eV_per_angstrom": 0.196, "dopants": {"Lu": {"effective_coordination_number": 4.38, "oxygen_bond_angstrom": 2.161, "share_of_its_oxygens_on_Si": 0.5, "share_of_its_oxygens_on_Hf": 0.36}, "Ti": {"effective_coordination_number": 4.44, "oxygen_bond_angstrom": 1.866, "share_of_its_oxygens_on_Si": 0.38, "share_of_its_oxygens_on_Hf": 0.25}}, "Si_O_Si_bridges": 40, "oxygens_on_one_Si": 16, "O_O_bonds": 0}, "structure_from_the_learned_potentials": {"cell_angstrom": [10.5, 10.5, 29.0], "elements": "O O Si O Si O O O O O Si Si O O O O O O O Si O O Si O O O O O Si O O O O Si O Si O Si O O Si O O O Si O O O Si O Si Si Si Si Si O O O O O O O O O Si Si Si Si O Si O Si O O O Hf O O O O O O O Hf Hf O O O O O Hf Hf O O O O O O Hf Hf O O Hf O Hf O O Hf Hf O Hf Hf O O Hf O Hf O O Hf O O O O O O Hf O Hf O O Hf O O O Hf O Hf Hf O O Hf Hf O Lu O O Lu O Lu O Lu O O O O Ti O O O Lu Ti O Lu O", "tags": "111011001000011111000100110010101011101010011011010000000011000001111111212212121112222111212211112111111221122112221222212122221122111211222112111111111111111111111", "positions_angstrom": [[3.882, 3.892, 10.836], [10.18, 4.207, 9.301], [1.347, 0.765, 9.271], [2.556, 7.418, 8.671], [3.018, 2.629, 11.382], [9.671, 4.791, 14.782], [2.048, 0.667, 7.844], [3.734, 3.728, 5.91], [1.422, 9.72, 9.806], [0.396, 8.59, 7.626], [4.088, 7.032, 8.321], [5.14, 9.681, 6.792], [4.251, 5.845, 7.233], [5.544, 7.335, 12.59], [4.132, 4.272, 14.07], [6.95, 4.074, 13.436], [0.218, 7.56, 10.06], [10.431, 8.091, 13.65], [7.866, 5.01, 7.521], [4.957, 4.532, 6.595], [5.914, 10.472, 7.993], [8.121, 0.019, 9.486], [1.022, 4.642, 8.484], [4.654, 8.32, 7.531], [8.922, 2.333, 10.687], [4.492, 0.24, 14.204], [7.579, 8.41, 7.822], [7.849, 2.363, 8.261], [8.461, 9.963, 16.616], [9.134, 9.117, 5.75], [2.048, 3.277, 12.588], [1.551, 3.405, 7.572], [7.536, 4.325, 9.866], [1.189, 8.236, 8.974], [3.418, 8.356, 19.179], [6.349, 8.496, 11.669], [7.901, 8.48, 12.034], [7.139, 3.821, 8.341], [1.901, 5.674, 13.991], [9.204, 5.132, 5.378], [3.4, 5.421, 10.46], [6.347, 9.361, 5.716], [3.873, 10.435, 6.118], [2.156, 5.066, 9.486], [2.554, 4.148, 14.005], [7.524, 7.031, 5.635], [5.87, 2.32, 18.228], [2.052, 1.831, 10.314], [2.306, 0.413, 6.26], [6.505, 1.461, 13.218], [7.704, 5.474, 5.973], [7.001, 9.549, 8.816], [0.225, 5.644, 5.766], [2.143, 3.384, 6.03], [7.676, 8.526, 6.197], [5.615, 3.677, 7.812], [6.231, 4.824, 5.566], [2.024, 1.841, 5.527], [4.582, 6.266, 9.666], [10.323, 1.184, 8.893], [0.423, 7.21, 5.31], [0.58, 5.734, 7.36], [1.295, 9.807, 5.595], [1.266, 4.502, 5.201], [0.193, 8.676, 6.035], [9.039, 3.991, 10.458], [6.048, 1.612, 16.742], [8.794, 1.49, 9.297], [9.52, 4.569, 11.856], [7.153, 2.646, 14.069], [6.312, 8.638, 10.005], [5.14, 0.686, 12.81], [9.184, 6.907, 21.964], [0.072, 0.029, 12.704], [7.435, 9.66, 23.737], [5.687, 8.371, 23.358], [3.722, 0.496, 20.094], [2.189, 4.387, 21.774], [4.256, 5.841, 20.212], [3.939, 1.977, 23.796], [9.354, 2.452, 17.345], [4.082, 1.577, 11.979], [6.957, 8.318, 19.34], [9.191, 3.129, 23.362], [0.436, 0.543, 22.263], [5.693, 4.379, 21.777], [0.44, 1.977, 23.791], [7.229, 5.618, 20.222], [0.3, 0.499, 20.165], [4.216, 6.712, 15.277], [9.185, 8.372, 23.356], [8.828, 9.06, 19.738], [3.932, 9.662, 23.732], [7.436, 7.22, 23.784], [5.319, 6.82, 17.973], [4.474, 1.189, 16.606], [1.585, 0.613, 15.301], [3.735, 9.092, 16.614], [7.436, 5.788, 22.258], [3.478, 7.216, 17.021], [7.858, 0.356, 20.15], [2.344, 5.805, 18.285], [5.12, 7.621, 19.875], [0.109, 3.254, 19.582], [2.026, 9.838, 19.594], [3.934, 7.222, 23.784], [3.936, 4.417, 23.73], [0.521, 6.802, 18.32], [9.266, 1.641, 19.327], [0.432, 9.663, 23.728], [3.935, 5.79, 22.258], [7.324, 6.814, 17.607], [7.459, 4.678, 18.041], [7.441, 1.975, 23.799], [3.937, 0.543, 22.27], [0.438, 4.418, 23.725], [3.77, 1.725, 18.512], [5.69, 9.63, 21.779], [2.187, 6.91, 21.96], [5.691, 3.126, 23.364], [2.189, 1.658, 21.976], [4.045, 3.335, 19.764], [5.686, 6.904, 21.967], [0.449, 8.511, 19.384], [2.184, 9.633, 21.774], [9.189, 4.382, 21.774], [2.19, 3.129, 23.36], [5.69, 1.654, 21.982], [6.059, 3.97, 19.677], [2.331, 3.067, 17.971], [9.187, 1.658, 21.978], [7.438, 0.541, 22.271], [0.477, 5.666, 20.1], [7.874, 3.056, 19.923], [1.352, 7.442, 16.594], [2.186, 8.374, 23.353], [2.364, 9.043, 14.171], [2.126, 4.281, 19.577], [0.436, 5.792, 22.252], [7.441, 4.416, 23.732], [9.181, 9.633, 21.777], [9.092, 4.754, 19.531], [8.529, 4.077, 16.248], [0.437, 7.222, 23.78], [3.384, 7.352, 13.344], [7.098, 0.392, 16.615], [2.09, 0.537, 18.007], [10.264, 3.342, 13.328], [9.942, 5.206, 17.423], [0.961, 2.082, 16.693], [6.572, 2.773, 15.689], [0.291, 6.52, 14.959], [9.182, 10.264, 18.09], [8.713, 2.446, 14.488], [1.533, 3.346, 15.019], [2.927, 6.333, 11.653], [0.459, 9.836, 14.239], [8.996, 6.982, 18.882], [7.269, 5.792, 15.817], [5.501, 9.858, 12.011], [5.859, 5.647, 14.15], [3.228, 10.263, 15.369], [8.037, 8.4, 16.621], [9.893, 8.676, 11.645], [9.545, 10.233, 15.465]]}, "structure_after_r2SCAN": {"cell_angstrom": [10.5, 10.5, 29.0], "elements": "O O Si O Si O O O O O Si Si O O O O O O O Si O O Si O O O O O Si O O O O Si O Si O Si O O Si O O O Si O O O Si O Si Si Si Si Si O O O O O O O O O Si Si Si Si O Si O Si O O O Hf O O O O O O O Hf Hf O O O O O Hf Hf O O O O O O Hf Hf O O Hf O Hf O O Hf Hf O Hf Hf O O Hf O Hf O O Hf O O O O O O Hf O Hf O O Hf O O O Hf O Hf Hf O O Hf Hf O Lu O O Lu O Lu O Lu O O O O Ti O O O Lu Ti O Lu O", "tags": "111011001000011111000100110010101011101010011011010000000011000001111111212212121112222111212211112111111221122112221222212122221122111211222112111111111111111111111", "positions_angstrom": [[3.952, 3.804, 10.699], [10.174, 4.19, 9.271], [1.313, 0.773, 9.242], [2.556, 7.418, 8.671], [3.04, 2.593, 11.275], [9.705, 4.617, 14.571], [2.048, 0.667, 7.844], [3.734, 3.728, 5.91], [1.369, 9.733, 9.813], [0.396, 8.59, 7.626], [4.088, 7.032, 8.321], [5.14, 9.681, 6.792], [4.251, 5.845, 7.233], [5.631, 7.161, 12.424], [4.122, 4.152, 14.061], [6.86, 3.895, 13.145], [0.206, 7.561, 10.041], [10.491, 8.181, 13.271], [7.866, 5.01, 7.521], [4.957, 4.532, 6.595], [5.914, 10.472, 7.993], [8.123, 0.009, 9.514], [1.022, 4.642, 8.484], [4.654, 8.32, 7.531], [8.932, 2.334, 10.682], [4.428, 0.311, 14.115], [7.579, 8.41, 7.822], [7.849, 2.363, 8.261], [8.317, 9.73, 16.319], [9.134, 9.117, 5.75], [2.102, 3.27, 12.466], [1.551, 3.405, 7.572], [7.54, 4.329, 9.864], [1.189, 8.236, 8.974], [3.463, 8.27, 18.952], [6.33, 8.42, 11.609], [7.859, 8.602, 11.99], [7.139, 3.821, 8.341], [1.961, 5.684, 13.867], [9.204, 5.132, 5.378], [3.464, 5.345, 10.405], [6.347, 9.361, 5.716], [3.873, 10.435, 6.118], [2.164, 5.06, 9.483], [2.55, 4.146, 13.899], [7.524, 7.031, 5.635], [5.891, 2.143, 17.942], [1.99, 1.857, 10.251], [2.306, 0.413, 6.26], [6.498, 1.251, 12.893], [7.704, 5.474, 5.973], [7.001, 9.549, 8.816], [0.225, 5.644, 5.766], [2.143, 3.384, 6.03], [7.676, 8.526, 6.197], [5.615, 3.677, 7.812], [6.231, 4.824, 5.566], [2.024, 1.841, 5.527], [4.615, 6.247, 9.637], [10.29, 1.165, 8.853], [0.423, 7.21, 5.31], [0.58, 5.734, 7.36], [1.295, 9.807, 5.595], [1.266, 4.502, 5.201], [0.193, 8.676, 6.035], [9.048, 4.002, 10.441], [5.973, 1.431, 16.456], [8.78, 1.496, 9.295], [9.594, 4.535, 11.829], [7.088, 2.466, 13.766], [6.287, 8.641, 9.967], [5.052, 0.554, 12.672], [9.179, 6.71, 21.678], [0.022, 0.278, 12.585], [7.429, 9.463, 23.451], [5.682, 8.174, 23.072], [3.717, 0.334, 19.836], [2.184, 4.19, 21.488], [4.093, 5.701, 19.92], [3.933, 1.78, 23.51], [9.212, 2.212, 17.01], [4.045, 1.449, 11.786], [6.963, 8.121, 19.095], [9.186, 2.931, 23.076], [0.431, 0.346, 21.977], [5.687, 4.182, 21.491], [0.435, 1.78, 23.505], [7.223, 5.435, 19.926], [0.208, 0.215, 19.88], [4.261, 6.818, 14.98], [9.18, 8.175, 23.07], [8.872, 8.835, 19.458], [3.927, 9.464, 23.446], [7.431, 7.022, 23.498], [5.255, 6.707, 17.701], [4.374, 1.079, 16.429], [1.395, 0.652, 15.224], [3.429, 9.11, 16.47], [7.431, 5.591, 21.972], [3.432, 7.197, 16.709], [7.818, 0.107, 19.883], [2.409, 5.837, 17.923], [5.131, 7.494, 19.601], [-0.034, 2.916, 19.175], [1.998, 9.71, 19.3], [3.928, 7.024, 23.498], [3.931, 4.22, 23.443], [0.485, 6.591, 17.946], [9.174, 1.372, 18.979], [0.427, 9.466, 23.442], [3.93, 5.593, 21.972], [7.273, 6.601, 17.374], [7.468, 4.461, 17.776], [7.435, 1.778, 23.512], [3.932, 0.346, 21.984], [0.433, 4.221, 23.439], [3.762, 1.639, 18.328], [5.685, 9.433, 21.493], [2.182, 6.713, 21.674], [5.686, 2.928, 23.078], [2.184, 1.46, 21.689], [4.18, 3.178, 19.591], [5.681, 6.707, 21.681], [0.498, 8.294, 19.04], [2.179, 9.436, 21.488], [9.184, 4.185, 21.488], [2.184, 2.932, 23.074], [5.684, 1.457, 21.696], [6.172, 3.728, 19.39], [2.47, 3.148, 17.808], [9.182, 1.461, 21.692], [7.433, 0.343, 21.985], [0.545, 5.421, 19.767], [7.876, 2.804, 19.699], [1.214, 7.286, 16.212], [2.18, 8.177, 23.067], [2.308, 9.187, 13.955], [2.495, 4.43, 19.338], [0.43, 5.595, 21.966], [7.436, 4.219, 23.446], [9.175, 9.436, 21.491], [9.171, 4.466, 19.221], [8.486, 3.878, 15.937], [0.432, 7.025, 23.494], [3.455, 7.524, 13.125], [6.96, 0.162, 16.328], [2.003, 0.604, 17.862], [10.311, 3.08, 13.139], [9.967, 4.886, 17.211], [0.93, 2.241, 16.662], [6.475, 2.554, 15.368], [0.189, 6.48, 14.499], [9.08, 9.996, 17.775], [8.64, 2.306, 14.212], [1.53, 3.316, 14.871], [3.049, 6.199, 11.653], [0.394, 9.903, 14.054], [8.999, 6.811, 18.54], [7.237, 5.575, 15.577], [5.226, 9.587, 12.031], [5.807, 5.493, 13.933], [3.074, 10.346, 15.232], [7.873, 8.174, 16.309], [9.819, 8.928, 11.403], [9.376, 10.003, 15.153]]}, "run_times": ["melt and quench of 2 cells with the learned potential PET-MAD, 64 runs (165 atoms): 2,186 to 5,502 s each on 4 vCPUs (AMD EPYC, Intel Xeon).", "r²SCAN relaxation, 128 runs (165 atoms): 105 to 862 s each on 16 vCPUs (AMD EPYC, Intel Xeon).", "HSE06 single point, 4 runs (165 atoms): 472 to 562 s each on 16 vCPUs (AMD EPYC)."]}